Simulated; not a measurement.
{"formula": "Ta3Au2", "space_group": "I4/mmm", "property": "electric field gradients and quadrupole couplings", "method": {"name": "r²SCAN", "program": "dft", "known_error": "These runs use's own PAW data, which differ from the ground state's."}, "notes": ["The gradients are for atoms at rest. Vzz is the tensor's principal value of largest size. A coupling is the size of eQVzz/h, for the isotope's tabulated quadrupole moment Q (Stone, IAEA, INDC(NDS)-0833, 2021). A site's number counts its element's sites in the structure's order.", "Spin–orbit coupling is left out, which can move the gradients at and beside Ta and Au. In our tests it moved some heavy elements' by next to nothing, and Bi's in Bi₂Se₃ by over half."], "caution": "Some of these results are doubtful; see the notes after them.", "structure": {"cell": {"a": 3.38, "c": 15.369}, "sites": [["Ta", "2a", 0, 0, 0], ["Ta", "4e", 0, 0, 0.3983], ["Au", "4e", 0, 0, 0.1992]], "relaxed_in": "r²SCAN", "starting_structure": "a calculated one from the Open Quantum Materials Database"}, "values": {"sites": {"Ta1": {"Vzz_1e21_V_per_m2": 15.3, "asymmetry": 0.0, "isotope": "181Ta", "quadrupole_coupling_size_MHz": 1171, "highest_NQR_line_MHz": 251}, "Ta2": {"Vzz_1e21_V_per_m2": 5.06, "asymmetry": 0.0, "isotope": "181Ta", "quadrupole_coupling_size_MHz": 388, "highest_NQR_line_MHz": 83.1}, "Au": {"Vzz_1e21_V_per_m2": -11.6, "asymmetry": 0.0, "Vzz_axis": "along c (towards a neighbouring Ta)", "isotope": "197Au", "quadrupole_coupling_size_MHz": 153, "highest_NQR_line_MHz": 76.7}}}, "ground_state": {"method": "r²SCAN", "program": "dft", "energy_above_hull_meV_per_atom": 0, "magnetic_order": "none"}, "notes_on_the_results": {"notes": ["By Löwdin's projections in the DFT code, Au's d orbitals hold 9.54 electrons, and dxy + dx²−y² − (dxz + dyz)/2 − dz² is +0.04, with z along the axis of Vzz. These counts move charge from anions to cations, so they compare only between sites with like neighbours, and to about 0.03 electron. A positive imbalance makes Vzz more positive, but uneven p orbitals, which aren't counted, often outweigh it.", "The gradient at Au is less sure than the known error says. Those of linear gold(I) were 11 to 38% too small, and those of square-planar gold(III) up to 1.9 mm/s off, most of all where the measured one is near zero.", "At Ta1 and Ta2, a coarser mesh of k-points may change the gradient by up to a quarter, or by 0.04 × 10²¹ V/m² where it is small."]}, "run_times": {"this_property": ["r²SCAN single point with electric field gradients (5 atoms, 4,608 k-points): 2.4 min on 4 vCPUs (Intel Xeon).", "r²SCAN single point with electric field gradients on a coarser k-mesh as a check (5 atoms, 2,352 k-points): 38 s on 4 vCPUs (Intel Xeon).", "r²SCAN single point (5 atoms, 1,125 k-points): 8 s on 4 vCPUs (AMD EPYC).", "Together these used 13 vCPU-minutes."]}}